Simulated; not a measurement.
{"title": "A matched pair for the selective deposition of Ru: Ru(chd)(CO)₃, with no inhibitor, on Ru(0001) and on HfO₂", "precursor": "Ru(chd)(CO)₃ [tricarbonyl(1,3-cyclohexadiene)ruthenium]", "co-reactant": "H₂ [hydrogen]", "series": ["Selective deposition: each precursor, with no inhibitor, on two surfaces. The first is bare Ru(0001), and the second is amorphous HfO₂ with 6.7 OH per nm²", "Selective deposition: Ru(chd)(CO)₃ [tricarbonyl(1,3-cyclohexadiene)ruthenium], with no inhibitor, on two surfaces. The first is bare Ru(0001), and the second is each member in turn"], "method": "Plane-wave PAW DFT, on periodic slabs. Learned potentials quenched any glass and proposed the poses and paths, and r²SCAN+rVV10 refined the lowest, so it gives the structures, bond lengths and charges. The other functionals' energies are single points on those structures, with hybrids only where the slab has a gap. A lower pose or path may exist, and only a few sorts of first reaction were searched.", "known_errors": "Such calculations failed our test of whether they predict a measured selectivity. A kinetic rule, which we fixed beforehand, turned their energies into a call of growth on one surface, on the other, or with no selectivity. It was right for 22 of 50 published cases (44%), where always saying “no selectivity” is right for 25. Of the 25 selective cases it got 6 and had 3 backwards, and it called 9 of the other 25 selective. Where all the functionals agreed it was right for 19 of 38. On 24 further cases it got 11, as does that same guess. This tests the slabs, the energies and that rule together, and says nothing of any one energy's accuracy. The simpler comparisons of rates that are given here weren't tested themselves, and neither they nor the methods' agreement should be read as a forecast of whether or where a film grows. Each surface is one small, ideal patch, which is taken to stay as it is. A rate is that of the most reactive site that was found, however scarce, so a face with few such sites can seem as reactive as one with many. Steps, grain boundaries, dirt, later reactions, the precursor's decomposition in the gas and the growth of nuclei are left out, so a ratio of first steps' rates isn't a film's selectivity. This method's transition states missed our check against measurements: r²SCAN+rVV10 put 18 of 19, mostly of small molecules on silicon and metals, lower against the gas than experiments do, and was off by 0.38 eV on average (76% of their mean size, or 3.7 decades in a rate at 250 °C), and rev-vdW-DF2 by 0.30 eV (59%). A second check judged r²SCAN+rVV10's mean errors by pass marks that we fixed beforehand. Its measurements are mostly of small molecules, and its desorptions mostly of weakly bound ones, near 200 K. The 55 free-energy barriers to desorption from metals were 22% off, mostly too high, which passes, but is no better than guessing one value for all (rev-vdW-DF2 was 30% off, mostly too low, and misses). Without Au and Ag r²SCAN+rVV10's error is 32%, which would miss. The 31 on bare oxides and graphite were 18% off, which passes (rev-vdW-DF2 was 29% off, and misses). The 20 prefactors of desorption were 1.5 decades off, mostly too high, which only just passes, but is no better than guessing one value for all. The 16 free-energy barriers to a first reaction on metals were 26% off, mostly too low, which misses (rev-vdW-DF2 was 26% off, mostly too low, and misses). The 14 free-energy barriers to a layer's decomposition on metals were 51% off, mostly too high, which misses, and is no better than guessing one value for all (rev-vdW-DF2 was 50% off, and misses). The worst was four times too high, in a perfect layer that left its fragments no free site, and 3 more layers gave no value. The 10 chances that a precursor reacts at a collision were 4.2 decades off, too high in 8, which misses, and is no better than guessing one value for all (rev-vdW-DF2 was 4.0 decades off, too high in 8, and misses). About half of those references are our estimates from the dose that saturates a face, whereas the calculation is for its best site. The 12 chances that H₂ or CH₄ reacts at a collision with a metal were 1.6 decades off, too high in 12, which passes (rev-vdW-DF2 was 1.0 decades off, too high in 10, and passes). The 43 full layers' densities were 27% off, which misses. On metals the outcome was right for 42 of 43 molecules that react on heating, and 18 of 27 that leave whole, which misses. Another 5 of its slowest cases hadn't ended. No rate was checked for a precursor of Mo, Ru or Hf, on a native oxide, or for any precursor on a layer.", "definitions": "Energies are electronic ones, in eV, with no zero-point term. A binding energy, a top and a reaction energy count from the surface and the molecule apart, and are negative where they lie lower. A reaction's top is its highest saddle, or what stands in for one, and its products may lie higher still. Its barrier is that top above the whole molecule's bound state, as it's given. No barrier was searched between that state and the gas or a path's start, so the desorption barrier is taken as the binding's size. A reaction's values are those of the site where its path was followed, and its product may lie lower at another. A table of the fastest reaction's rates takes each method's own fastest at each temperature. A star marks what is bound to the surface, and ·H a molecule or ligand that has taken up a hydrogen.", "rates": {"about": "Rates are by transition-state theory, from each named method's energies on r²SCAN+rVV10's structures, with a value for each temperature. The spread is the range of the methods' logarithms. rev-vdW-DF2 and optB88-vdW are close kin, so their agreement shows little. Gases are ideal, with their translation, rigid rotation, symmetry number and spin. Calculated vibrations are r²SCAN+rVV10's harmonic ones, of the whole molecule and of the surface's light atoms that it engages. A small imaginary one counts as real, and any under 50 cm⁻¹ is raised to that. Estimated vibrations come from a rule of ours, which turns a gas's rigid motions into soft vibrations and is fitted to calculated ones, so their prefactors are only typical ones. On 919 calculated states, most of them outside that fit, it misses the free energy's thermal part by 12% on average (about 13-fold in a rate at 280 °C), and by far more with bulky ligands, so it's shifted to match a like calculated state where there is one. Every site is taken to cover 0.2 nm², to match the calculated one, to ignore its neighbours and to trap each molecule that strikes it while it's empty. Desorption follows from that by detailed balance. “At once” marks a constant over kT/h, about 10¹³ s⁻¹, where this theory fails and no spread is given. A reaction's rate is how fast an unreacted site is converted for good, if that were its only reaction. A product can fall back until its by-product leaves, or until a further step uses it up, which is assumed to take a second. Only the time that a site spends unreacted is counted, so a rate can exceed that step's. An H atom that splits off an arriving molecule on a metal is assumed not to return. The rate includes the wait for a molecule, so it can't exceed the collisions, and methods that all reach that limit may still differ on the barrier. Tunnelling, other conformers and a weakly bound molecule's free gliding are left out, so the spread isn't the whole error. These are single steps on an ideal face, and not rates of growth.", "celsius": [150, 250, 350], "pressures_Pa": {"precursor": 10, "co-reactant": 100}}, "surfaces": {"Ru(0001)": {"is": "bare Ru(0001)", "work_function_eV": {"r²SCAN+rVV10": 5.15}}, "HfO₂": {"is": "amorphous HfO₂ with 6.7 OH per nm²", "note": "This is one patch of 1.2 nm² of one glass, whose sites differ from each other and from other patches'.", "slab's_band_edges_from_the_vacuum_eV": {"r²SCAN+rVV10": {"highest_filled": -5.69, "lowest_empty": -1.4}, "HSE06-D3(BJ)": {"highest_filled": -6.39, "lowest_empty": -1.07}}}}, "precursor_on_the_clean_surfaces": {"Ru(0001)": {"cell": "1.01 nm², 64 atoms before the gas, 3×3 k-points and 540 eV", "whole_molecule": {"held_by": "9 bonds between its C and the face's Ru, 3 bonds between its O and the face's Ru and 3 bonds between its Ru and the face's Ru", "shortest_distances_Å": {"its C to the face's Ru": 2.13, "its O to the face's Ru": 2.13, "its Ru to the face's Ru": 2.76}, "its_most_stretched_bond": "C–O, by 9%", "bader_charge_of_the_bound_molecule_e": -1.49, "binding_energy_eV": {"r²SCAN+rVV10": -4.23, "rev-vdW-DF2": -3.58, "optB88-vdW": -3.28, "spread": "0.95 eV (22%)"}, "vibrations": "calculated", "desorption": {"log10_prefactor_per_second_at_250_C": 20.9, "log10_rate_constant_per_second": {"r²SCAN+rVV10": [-29.4, -19.8, -13.3], "rev-vdW-DF2": [-21.7, -13.5, -8.0], "optB88-vdW": [-18.2, -10.7, -5.6], "spread": [11.2, 9.1, 7.7]}}}, "fastest_reaction_by_r²SCAN+rVV10_at_250_C": {"equation": "Ru(chd)(CO)₃ → Ru(chd)(CO)₂* + CO*", "doubts": ["Some of these results are doubtful; see the notes after them."], "sort": "scission of its Ru–CO bond", "lengths_at_its_top_Å": {"Ru–C, parting": 2.95}, "bader_charge_of_the_gas's_atoms_at_its_end_e": -1.12, "barrier_eV": {"r²SCAN+rVV10": 0.16, "rev-vdW-DF2": 0.14, "optB88-vdW": 0.06, "spread": "0.10 eV (62%)"}, "vibrations": "calculated", "log10_prefactor_per_second_at_250_C": 13.0, "notes_on_the_results": {"doubts": ["Its reaction energy is that of a lower form of the product, to which no way was calculated."]}}, "log10_rate_of_the_fastest_reaction_per_site_per_second": {"r²SCAN+rVV10": [4.2, 4.1, 4.1], "rev-vdW-DF2": [4.2, 4.1, 4.1], "optB88-vdW": [4.2, 4.2, 4.1], "spread": [0.0, 0.1, 0.0]}, "other_reactions": [{"equation": "Ru(chd)(CO)₃ → C₉H₇O₃Ru* + H*, by C–H scission", "doubts": ["Some of these results are doubtful; see the notes after them."], "notes_on_the_results": {"doubts": ["Another proposed path, which might be lower, came to nothing in DFT."]}}]}, "HfO₂": {"cell": "1.19 nm², 105 atoms before the gas, 1×1 k-points and 540 eV", "whole_molecule": {"held_by": "1 hydrogen bond between its O and the face's H", "shortest_distances_Å": {"its O to the face's H": 2.17}, "bader_charge_of_the_bound_molecule_e": -0.03, "binding_energy_eV": {"r²SCAN+rVV10": -1.05, "rev-vdW-DF2": -0.84, "optB88-vdW": -1.14, "HSE06-D3(BJ)": -1.26, "ωB97M-V": -1.13, "spread": "0.42 eV (40%)"}, "vibrations": "calculated", "desorption": {"log10_prefactor_per_second_at_250_C": 17.9, "log10_rate_constant_per_second": {"r²SCAN+rVV10": [6.7, 8.9, 10.3], "rev-vdW-DF2": [9.2, 10.9, 12.0], "optB88-vdW": [5.6, 8.0, 9.5], "HSE06-D3(BJ)": [4.2, 6.9, 8.6], "ωB97M-V": [5.8, 8.1, 9.7], "spread": [5.0, 4.0, 3.4]}}}, "fastest_reaction_by_r²SCAN+rVV10_at_250_C": {"equation": "Ru(chd)(CO)₃ → Ru(chd)(CO)₂* + CO", "sort": "loss of its CO to the gas", "lengths_at_its_top_Å": {"Ru–C, parting": 2.59, "Ru–O, forming": 2.72}, "barrier_eV": {"r²SCAN+rVV10": 1.44, "rev-vdW-DF2": 1.44, "optB88-vdW": 1.39, "HSE06-D3(BJ)": 1.64, "ωB97M-V": 1.52, "spread": "0.25 eV (17%)"}, "reaction_energy_with_the_by_product_in_the_gas_eV": {"r²SCAN+rVV10": 0.27, "rev-vdW-DF2": 0.51, "optB88-vdW": 0.21, "HSE06-D3(BJ)": 0.12, "ωB97M-V": -0.02, "spread": "0.53 eV (196%)"}, "desorption_barrier_of_the_by_product_eV": {"r²SCAN+rVV10": 0.14, "rev-vdW-DF2": 0.15, "optB88-vdW": 0.19, "HSE06-D3(BJ)": 0.06, "ωB97M-V": 0.0, "spread": "0.19 eV (136%)"}, "vibrations": "calculated", "log10_prefactor_per_second_at_250_C": 12.8}, "log10_rate_of_the_fastest_reaction_per_site_per_second": {"r²SCAN+rVV10": [-6.6, -5.6, -4.9], "rev-vdW-DF2": [-9.1, -7.6, -6.5], "optB88-vdW": [-4.9, -4.2, -3.7], "HSE06-D3(BJ)": [-6.8, -5.5, -4.8], "ωB97M-V": [-6.7, -5.7, -4.9], "spread": [4.2, 3.4, 2.8]}, "other_reactions": [{"equation": "O–H* + Ru(chd)(CO)₃ → O–Ru(CO)₃(chd·H)*", "notes_on_the_results": {"doubts": ["At 250 °C its product mostly falls back.", "A neighbouring proton served, and at the path's end its group hasn't got the reacting group's own in return.", "A path with a saddle 0.96 eV lower was passed over, for its poorer product or its other stages."]}}]}}, "co_reactant_on_the_clean_surface": {"Ru(0001)": {"cell": "1.01 nm², 64 atoms before the gas, 3×3 k-points and 510 eV", "doubts": ["Some of these results are doubtful; see the notes after them."], "whole_molecule": {"held_by": "2 bonds between its H and the face's Ru", "shortest_distances_Å": {"its H to the face's Ru": 1.7}, "its_most_stretched_bond": "H–H, by 28%", "bader_charge_of_the_bound_molecule_e": -0.07, "binding_energy_eV": {"r²SCAN+rVV10": -0.68, "rev-vdW-DF2": -0.51, "optB88-vdW": -0.43, "spread": "0.25 eV (37%)"}, "vibrations": "calculated", "desorption": {"log10_prefactor_per_second_at_250_C": 14.7, "log10_rate_constant_per_second": {"r²SCAN+rVV10": [7.1, 8.5, 9.5], "rev-vdW-DF2": [9.1, 10.2, 10.9], "optB88-vdW": [10.1, 11.0, 11.6], "spread": [3.0, 2.5, 2.1]}}}, "fastest_reaction_by_r²SCAN+rVV10_at_250_C": {"equation": "H₂ → H* + H*", "doubts": ["Some of these results are doubtful; see the notes after them."], "sort": "scission of its H–H bond", "lengths_at_its_top_Å": {"H–H, parting": 1.17}, "bader_charge_of_the_gas's_atoms_at_its_end_e": -0.56, "barrier_eV": {"r²SCAN+rVV10": 0.02, "rev-vdW-DF2": 0.03, "optB88-vdW": 0.04, "spread": "0.02 eV"}, "top_eV": {"r²SCAN+rVV10": -0.66, "rev-vdW-DF2": -0.48, "optB88-vdW": -0.38, "spread": "0.28 eV (42%)"}, "reaction_energy_eV": {"r²SCAN+rVV10": -1.38, "rev-vdW-DF2": -1.17, "optB88-vdW": -1.04, "spread": "0.34 eV (25%)"}, "vibrations": "calculated", "notes_on_the_results": {"doubts": ["By r²SCAN+rVV10 at 250 °C its H could return within a second, so its rate holds only if that H is carried off."]}}, "log10_rate_of_the_fastest_reaction_per_site_per_second": {"r²SCAN+rVV10": [6.3, 6.2, 6.2], "rev-vdW-DF2": [6.3, 6.2, 6.2], "optB88-vdW": [6.3, 6.2, 6.2], "spread": [0.0, 0.0, 0.0]}, "notes_on_the_results": {"doubts": ["The bound molecule has a bond far longer than in the gas (H–H, by 28%), so it's only loosely called whole."]}}}, "co_reactant_on_what_the_precursor_leaves_at_250_C": {"HfO₂": {"the_fragment": "It's the product of Ru(chd)(CO)₃ → Ru(chd)(CO)₂* + CO. The fragment is taken as given. By r²SCAN+rVV10 at 250 °C and 10 Pa it forms at 10^-5.6 s⁻¹ for each site. An atom that is called the face's may be the fragment's.", "cell": "1.19 nm², 124 atoms before the gas, 1×1 k-points and 540 eV", "whole_molecule": {"held_by": "no bond or hydrogen bond, going by distances", "shortest_distances_Å": {"its H to the face's H": 2.27}, "bader_charge_of_the_bound_molecule_e": 0.0, "binding_energy_eV": {"r²SCAN+rVV10": -0.1, "rev-vdW-DF2": -0.09, "optB88-vdW": -0.12, "HSE06-D3(BJ)": -0.12, "ωB97M-V": -0.11, "spread": "0.03 eV (30%)"}, "vibrations": "calculated", "desorption": {"log10_prefactor_per_second_at_250_C": 13.1, "log10_rate_constant_per_second": {"r²SCAN+rVV10": ["at once", 13.0, 13.0], "rev-vdW-DF2": ["at once", "at once", 13.1], "optB88-vdW": [12.7, 12.8, 12.8], "HSE06-D3(BJ)": [12.7, 12.8, 12.8], "ωB97M-V": [12.8, 12.9, 12.9], "spread": [null, null, 0.3]}}}, "fastest_reaction_by_r²SCAN+rVV10_at_250_C": {"equation": "Ru(chd)(CO)₂* + H₂ → Ru(chd)(CO)₂(H₂), which leaves the face", "sort": "displacement of the whole fragment from the face", "lengths_at_its_top_Å": {"Ru–O, parting": 3.21, "Ru–H, forming": 2.33}, "barrier_eV": {"r²SCAN+rVV10": 0.54, "rev-vdW-DF2": 0.51, "optB88-vdW": 0.49, "HSE06-D3(BJ)": 0.51, "ωB97M-V": 0.55, "spread": "0.06 eV (11%)"}, "top_eV": {"r²SCAN+rVV10": 0.43, "rev-vdW-DF2": 0.42, "optB88-vdW": 0.37, "HSE06-D3(BJ)": 0.39, "ωB97M-V": 0.43, "spread": "0.06 eV (14%)"}, "reaction_energy_with_the_by_product_in_the_gas_eV": {"r²SCAN+rVV10": 0.93, "rev-vdW-DF2": 0.71, "optB88-vdW": 1.02, "HSE06-D3(BJ)": 0.94, "ωB97M-V": 0.87, "spread": "0.31 eV (33%)"}, "desorption_barrier_of_the_by_product_eV": {"r²SCAN+rVV10": 0.92, "rev-vdW-DF2": 0.73, "optB88-vdW": 1.01, "HSE06-D3(BJ)": 1.11, "ωB97M-V": 0.94, "spread": "0.38 eV (41%)"}, "vibrations": "calculated", "log10_prefactor_per_second_at_250_C": 12.2}, "log10_rate_of_the_fastest_reaction_per_site_per_second": {"r²SCAN+rVV10": [-1.5, 0.2, 1.0], "rev-vdW-DF2": [-0.6, 0.5, 1.2], "optB88-vdW": [-2.4, -0.2, 1.2], "HSE06-D3(BJ)": [-1.5, 0.4, 1.3], "ωB97M-V": [-1.0, 0.3, 1.1], "spread": [1.8, 0.7, 0.3]}, "other_reactions": [{"equation": "Ru(chd)(CO)₂* + H₂ → RuH(CO)₂(chd·H)*, and then RuC₈H₁₀O₂ leaves to the gas", "no_result": "DFT followed it, but its top, its product or its rate was unsound, so its values are left out. As calculated it wasn't clearly faster than those that are given, though it might be."}, {"equation": "Ru(chd)(CO)₂* + H₂ → Ru(chd)(CO)(H₂)* + CO", "doubts": ["Where a top has no imaginary vibration, its softest one is taken as the reaction's.", "Some of these results are doubtful; see the notes after them."], "r²SCAN+rVV10": {"top_eV": 1.43, "reaction_energy_with_the_by_product_in_the_gas_eV": 1.67}, "notes_on_the_results": {"doubts": ["Its top has no imaginary vibration among the atoms that were moved, so it's very flat, or needs more of the face to move."]}}]}}, "comparison": {"about": "These are calculated steps on ideal slabs, and no forecast of whether or where a film grows, even where the methods agree. A rule that we built on such steps called 22 of 50 published cases of selective deposition rightly (44%), where always saying “no selectivity” gets 25. What follows comes from the same states as the rates above. The precursor's uptake is how often an empty site gains it for at least a second. Where the bound molecule stays that long, every collision is assumed to count, less any that a calculated saddle before that state turns back. Otherwise it's the collisions times the chance of its likeliest reaction that leaves its central atom there. It has a range where a product can fall back or carry that atom off, or where the whole molecule, if it ignored its neighbours, would fill most sites but leaves within a second, as the further step that uses that state up takes a second or no time. Where r²SCAN+rVV10 has a by-product leave within that second, its calculated exit is the further step, and gives no range.", "log10_of_the_precursor's_uptake_on_Ru(0001)_over_that_on_HfO₂": {"r²SCAN+rVV10": [10.8, 9.7, 9.0], "rev-vdW-DF2": [13.3, 11.7, 10.6], "optB88-vdW": [9.1, 8.4, 7.8], "spread": [4.2, 3.3, 2.8]}, "at_250_C": "By r²SCAN+rVV10, on Ru(0001) the precursor binds by 4.2 eV and stays, and is assumed to be taken up at every collision, which is an upper limit, as any barrier on its way in is left out. On HfO₂ the precursor is taken up by reacting (Ru(chd)(CO)₃ → Ru(chd)(CO)₂* + CO), at about 10^-6 s⁻¹. Its calculated uptake is at least tenfold faster on Ru(0001) by all 3 methods."}}